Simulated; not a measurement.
{"formula": "CaHg2Br6", "space_group": "C2/c", "property": "electric field gradients and quadrupole couplings", "method": {"name": "r²SCAN+rVV10", "program": "dft", "known_error": "These runs use's own PAW data, which differ from the ground state's."}, "notes": ["The gradients are for atoms at rest. Vzz is the tensor's principal value of largest size. A coupling is the size of eQVzz/h, for the isotope's tabulated quadrupole moment Q (Stone, IAEA, INDC(NDS)-0833, 2021). A site's number counts its element's sites in the structure's order.", "Spin–orbit coupling is left out, which can move the gradients at and beside Hg. In our tests it moved some heavy elements' by next to nothing, and Bi's in Bi₂Se₃ by over half.", "We haven't compared a gradient at Hg with measurement, so the known error doesn't cover it.", "The remaining notes are on the crystal's structure and ground state.", "The gap of a halide in r²SCAN+rVV10 is typically 25 to 35% too narrow, by our tests.", "With spin–orbit coupling a gap in r²SCAN+rVV10 is usually too narrow, so it needn't be nearer the real one than the gap without."], "structure": {"cell": {"a": 13.224, "b": 12.247, "c": 7.296, "beta": 99.97}, "sites": [["Ca", "4e", 0, 0.0945, 0.25], ["Hg", "8f", 0.1679, 0.4141, 0.3154], ["Br", "8f", 0.119, 0.0822, 0.622], ["Br", "8f", 0.1257, 0.2474, 0.0997], ["Br", "8f", 0.1191, 0.3981, 0.6462]], "relaxed_in": "r²SCAN+rVV10", "starting_structure": "a calculated one from the Alexandria database"}, "values": {"sites": {"Ca": {"Vzz_1e21_V_per_m2": 0.47, "asymmetry": 0.71, "isotope": "43Ca", "quadrupole_coupling_size_MHz": 0.465, "highest_NQR_line_MHz": 0.094}, "Hg": {"Vzz_1e21_V_per_m2": 17.4, "asymmetry": 0.39, "Vzz_axis": "towards a neighbouring Br", "isotope": "201Hg", "quadrupole_coupling_size_MHz": 163, "highest_NQR_line_MHz": 83.4}, "Br1": {"Vzz_1e21_V_per_m2": 18.6, "asymmetry": 0.54, "isotope": "79Br", "quadrupole_coupling_size_MHz": 139, "highest_NQR_line_MHz": 72.6}, "Br2": {"Vzz_1e21_V_per_m2": 35.8, "asymmetry": 0.31, "isotope": "79Br", "quadrupole_coupling_size_MHz": 267, "highest_NQR_line_MHz": 136}, "Br3": {"Vzz_1e21_V_per_m2": -35.1, "asymmetry": 0.61, "isotope": "79Br", "quadrupole_coupling_size_MHz": 262, "highest_NQR_line_MHz": 139}}}, "ground_state": {"method": "r²SCAN+rVV10", "program": "dft", "energy_above_hull_meV_per_atom": 50, "magnetic_order": "none"}, "run_times": {"this_property": ["r²SCAN+rVV10 single point with electric field gradients (18 atoms, 75 k-points): 56 s on 4 vCPUs (Intel Xeon)."]}}